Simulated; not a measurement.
{"material": "amorphous SiO₂/largely crystalline HfO₂ with an oxide layer of Yb", "family": "dipole layers between amorphous silica and largely crystalline hafnia", "design": {"dopant": "Yb", "codopant": null, "share": 50}, "added_cations_1e14_per_cm2": {"Yb": 7.26}, "method": "Learned potentials made this structure. NEP89 quenched the two films, and PET-MAD relaxed them, and then, with every mass set to 25 u, melted the middle of the stack at 5000 K, held it at 3200 K for 4.5 ps, cooled it to 1400 K in 9 ps and then to 100 K, and relaxed it. r²SCAN in VASP at 420 eV (PAW, Γ point, dipole correction) then relaxed it for up to 12 steps, towards 0.12 eV/Å. Atoms tagged 0 stayed where the potentials put them, and those tagged 2 moved as one body. A threshold shift is the vacuum step of a blank, which is the same stack with a layer of HfO₂, less this stack's. The learned potential is poor for open 4f shells, so it melted Lu in place of Yb, and only the DFT relaxation tells the two apart. There Yb is trivalent, with its 4f electrons held in the core, so their levels are left out of the gap. Our DFT code has no PAW file of Eu, Gd or Yb with 4f in the core, so VASP calculated these cells. The undoped ones are our DFT code's.", "check_against_measurements": "This method missed its check: for six elements, differences between mean shifts were 0.32 V off, where 0.25 was allowed and predicting no change gives 0.44. That supports a large change's direction, and not its size. The other quantities are unchecked. No measured shift was compared for Yb.", "limits": "There is no silicon channel, gate metal or fixed charge, and the layer was put at the interface by hand. The potentials have no explicit long-range electrostatics. PET-MAD's energies favour large dipoles more than r²SCAN's do, so it probably exaggerates differences between layers. The slab's free faces can set its gap. The melt's height is fixed by an assumed volume for each oxide, which the added thickness mostly repeats.", "note": "This is one small glass. Its step scatters from glass to glass by 0.6 to 1.2 V, depending on the layer, so only the mean of many is a prediction. A state's shares are of its weight inside VASP's PAW spheres, and another division would give other shares.", "zero_of_the_shifts": "The blank only adds HfO₂ to HfO₂, which should shift nothing, yet its vacuum step lies 0.26 ± 0.05 V from that of the stack with no layer, for an unknown cause. So the zero of these shifts is unsure by about that much, and those from the blank were mostly more negative than the measured ones.", "threshold_shift_of_all_cells_V": {"mean": -0.272, "standard_error": 0.088, "cells": 127, "mean_from_the_stack_with_no_layer": -0.004}, "r2SCAN": {"vacuum_step_hafnia_less_silica_eV": -2.854, "slab_gap_eV": 3.255, "highest_filled_state_shares": {"O": 0.92, "Si": 0.0, "Hf": 0.0, "Yb": 0.08}, "lowest_empty_state_shares": {"O": 0.15, "Si": 0.0, "Hf": 0.83, "Yb": 0.02}, "threshold_shift_V": 1.013, "largest_force_left_eV_per_angstrom": 0.134, "dopants": {"Yb": {"effective_coordination_number": 4.88, "oxygen_bond_angstrom": 2.153, "share_of_its_oxygens_on_Si": 0.49, "share_of_its_oxygens_on_Hf": 0.68}}, "Si_O_Si_bridges": 38, "oxygens_on_one_Si": 20, "O_O_bonds": 0}, "structure_from_the_learned_potentials": {"cell_angstrom": [10.5, 10.5, 29.0], "elements": "O Si O Si O O Si Si O Si O Si O O O O Si O O O O Si Si O O O Si O O O O O Si O O O O Si O O O O Si O O Si Si Si O O O Si O O Si O O O O O O Si Si O O O O O Si Si Si Si O Hf O O Hf O O O Hf Hf O O O Hf O Hf O Hf O O Hf O O O O Hf O O O O O Hf Hf O O Hf Hf O O Hf Hf O Hf O O Hf O O O O O O O O Hf O Hf O Hf O O O O O O Hf O O O Hf Hf Hf Yb Yb O O O O Yb Yb O O Yb Yb O Yb O O Yb O O O", "tags": "00111000011111000101011110011001010101110110101111110011011000000000001111222222211212111121222212111111212122222222212111122221112212121111211111111111111111111111", "positions_angstrom": [[10.264, 2.8, 5.332], [2.263, 7.018, 6.876], [0.97, 8.237, 10.286], [4.306, 4.479, 15.396], [1.397, 5.566, 10.049], [3.798, 2.827, 8.121], [10.419, 5.594, 7.371], [8.931, 3.667, 5.84], [3.517, 6.931, 5.873], [9.609, 6.58, 16.726], [5.948, 3.176, 9.773], [4.471, 2.633, 9.596], [7.631, 4.96, 12.093], [4.341, 9.09, 10.598], [2.628, 7.058, 8.456], [5.298, 7.05, 7.697], [6.586, 6.3, 8.289], [7.601, 2.46, 20.076], [7.691, 7.498, 8.354], [8.147, 7.38, 10.946], [1.378, 5.684, 6.693], [10.126, 2.674, 14.434], [6.145, 1.007, 13.39], [9.078, 2.48, 9.778], [0.669, 0.404, 10.922], [4.754, 1.205, 6.179], [3.985, 2.627, 6.516], [5.498, 9.983, 13.646], [0.147, 1.621, 15.62], [5.816, 10.239, 8.15], [1.142, 0.468, 5.962], [6.695, 1.341, 14.911], [9.658, 3.0, 8.402], [3.372, 1.112, 15.174], [2.437, 2.69, 5.968], [0.974, 3.146, 11.104], [10.167, 6.987, 8.148], [6.972, 6.294, 11.319], [3.403, 3.529, 10.459], [3.357, 5.789, 15.681], [7.506, 3.908, 5.054], [2.442, 5.144, 12.254], [5.323, 10.069, 9.752], [3.308, 9.922, 7.272], [7.179, 1.385, 12.265], [5.055, 7.336, 6.109], [0.359, 9.703, 9.815], [7.979, 8.463, 9.713], [6.396, 5.838, 9.847], [4.821, 1.963, 13.131], [9.279, 9.431, 9.616], [2.084, 4.354, 10.917], [1.452, 8.335, 6.368], [1.031, 9.946, 8.368], [1.162, 6.969, 9.293], [4.604, 1.04, 10.033], [5.306, 8.948, 5.886], [2.18, 1.614, 12.858], [5.868, 6.917, 12.309], [5.923, 6.235, 5.244], [10.247, 4.506, 8.554], [1.723, 9.815, 6.946], [6.281, 4.722, 5.815], [6.855, 5.044, 7.304], [4.933, 3.802, 5.887], [8.547, 2.899, 7.223], [9.44, 5.187, 6.15], [0.447, 2.175, 7.816], [0.943, 2.064, 6.247], [4.836, 10.209, 6.844], [0.848, 1.73, 11.874], [3.39, 2.085, 13.813], [5.826, 5.072, 18.386], [8.264, 1.393, 16.507], [0.631, 6.299, 23.883], [0.626, 8.74, 23.944], [9.381, 2.352, 23.521], [2.377, 6.348, 21.924], [4.126, 6.297, 23.881], [2.378, 1.1, 21.94], [2.377, 7.594, 23.513], [4.059, 4.044, 18.493], [4.041, 8.965, 16.485], [9.377, 9.073, 22.131], [8.505, 6.194, 15.649], [5.88, 2.352, 23.522], [4.103, 10.438, 20.288], [5.954, 1.255, 19.786], [7.75, 7.727, 19.925], [2.337, 6.529, 19.824], [5.874, 6.352, 21.923], [0.618, 6.7, 16.107], [0.63, 4.935, 22.406], [2.378, 3.818, 22.124], [7.629, 8.74, 23.946], [0.628, 3.497, 23.94], [7.577, 10.396, 20.155], [9.378, 7.596, 23.514], [2.091, 2.397, 17.891], [4.114, 7.652, 20.084], [9.366, 2.637, 18.022], [7.712, 5.23, 20.25], [6.83, 2.101, 17.62], [9.4, 6.564, 19.858], [4.128, 10.187, 22.422], [9.306, 0.093, 18.189], [9.381, 6.348, 21.927], [9.394, 1.376, 19.81], [7.629, 10.188, 22.424], [5.88, 3.823, 22.127], [7.629, 1.055, 23.899], [2.379, 2.35, 23.522], [0.628, 10.187, 22.423], [9.382, 3.818, 22.122], [7.632, 4.934, 22.403], [0.632, 1.053, 23.899], [4.126, 8.739, 23.942], [7.555, 9.179, 18.433], [4.129, 1.053, 23.898], [5.67, 10.425, 18.25], [4.114, 5.186, 20.293], [0.625, 2.466, 20.046], [0.634, 10.474, 20.224], [5.879, 9.077, 22.134], [7.632, 3.497, 23.937], [5.879, 1.104, 21.94], [5.877, 7.595, 23.513], [9.493, 5.425, 18.0], [1.868, 0.911, 16.457], [4.428, 3.493, 16.65], [4.128, 4.934, 22.405], [2.377, 9.073, 22.131], [0.564, 7.687, 19.944], [9.379, 1.099, 21.941], [2.424, 7.826, 18.165], [7.626, 6.3, 23.877], [5.893, 7.941, 18.287], [2.328, 1.303, 19.821], [0.561, 5.189, 20.259], [2.457, 10.475, 18.276], [4.128, 3.496, 23.938], [2.467, 7.852, 15.944], [4.117, 9.049, 18.644], [5.913, 6.538, 19.814], [0.583, 9.167, 18.431], [7.665, 3.932, 18.513], [3.237, 3.628, 14.382], [4.225, 2.406, 19.629], [1.243, 9.51, 16.249], [9.284, 7.872, 17.762], [7.673, 4.853, 14.286], [7.529, 2.976, 10.983], [7.529, 9.962, 16.492], [2.387, 5.115, 18.358], [4.443, 8.376, 12.534], [0.613, 3.894, 18.476], [2.736, 7.744, 13.985], [1.837, 5.498, 14.104], [10.132, 1.9, 12.984], [6.803, 9.485, 10.217], [5.505, 10.384, 15.916], [0.32, 4.1, 14.38], [5.725, 4.77, 14.754], [8.611, 2.974, 15.017]]}, "structure_after_r2SCAN": {"cell_angstrom": [10.5, 10.5, 29.0], "elements": "O Si O Si O O Si Si O Si O Si O O O O Si O O O O Si Si O O O Si O O O O O Si O O O O Si O O O O Si O O Si Si Si O O O Si O O Si O O O O O O Si Si O O O O O Si Si Si Si O Hf O O Hf O O O Hf Hf O O O Hf O Hf O Hf O O Hf O O O O Hf O O O O O Hf Hf O O Hf Hf O O Hf Hf O Hf O O Hf O O O O O O O O Hf O Hf O Hf O O O O O O Hf O O O Hf Hf Hf Yb Yb O O O O Yb Yb O O Yb Yb O Yb O O Yb O O O", "tags": "00111000011111000101011110011001010101110110101111110011011000000000001111222222211212111121222212111111212122222222212111122221112212121111211111111111111111111111", "positions_angstrom": [[10.264, 2.8, 5.332], [2.263, 7.018, 6.876], [0.948, 8.215, 10.281], [4.23, 4.386, 15.182], [1.403, 5.545, 10.006], [3.798, 2.827, 8.121], [10.419, 5.594, 7.371], [8.931, 3.667, 5.84], [3.517, 6.931, 5.873], [9.548, 6.433, 16.49], [6.0, 3.159, 9.663], [4.515, 2.615, 9.562], [7.634, 4.881, 11.992], [4.307, 9.06, 10.498], [2.628, 7.058, 8.456], [5.298, 7.05, 7.697], [6.586, 6.3, 8.289], [7.527, 2.232, 19.808], [7.691, 7.498, 8.354], [8.165, 7.337, 10.935], [1.378, 5.684, 6.693], [10.083, 2.611, 14.317], [6.116, 0.853, 13.197], [9.14, 2.434, 9.782], [0.656, 0.382, 10.86], [4.754, 1.205, 6.179], [3.985, 2.627, 6.516], [5.405, 9.865, 13.463], [0.147, 1.532, 15.451], [5.816, 10.239, 8.15], [1.142, 0.468, 5.962], [6.715, 1.142, 14.711], [9.658, 3.0, 8.402], [3.382, 0.999, 15.022], [2.437, 2.69, 5.968], [1.049, 3.152, 11.078], [10.167, 6.987, 8.148], [6.984, 6.251, 11.279], [3.482, 3.52, 10.453], [3.296, 5.7, 15.482], [7.506, 3.908, 5.054], [2.546, 5.2, 12.142], [5.33, 10.058, 9.731], [3.308, 9.922, 7.272], [7.158, 1.207, 12.081], [5.055, 7.336, 6.109], [0.34, 9.675, 9.785], [7.976, 8.439, 9.712], [6.367, 5.825, 9.831], [4.834, 1.885, 13.01], [9.261, 9.415, 9.607], [2.155, 4.356, 10.842], [1.452, 8.335, 6.368], [1.031, 9.946, 8.368], [1.152, 6.959, 9.273], [4.644, 1.036, 10.042], [5.306, 8.948, 5.886], [2.156, 1.476, 12.761], [5.891, 6.856, 12.29], [5.923, 6.235, 5.244], [10.247, 4.506, 8.554], [1.723, 9.815, 6.946], [6.281, 4.722, 5.815], [6.855, 5.044, 7.304], [4.933, 3.802, 5.887], [8.547, 2.899, 7.223], [9.44, 5.187, 6.15], [0.447, 2.175, 7.816], [0.943, 2.064, 6.247], [4.836, 10.209, 6.844], [0.843, 1.709, 11.771], [3.384, 1.984, 13.661], [5.719, 4.82, 18.151], [8.21, 1.17, 16.279], [0.543, 6.043, 23.575], [0.538, 8.485, 23.637], [9.292, 2.097, 23.214], [2.288, 6.092, 21.616], [4.038, 6.042, 23.574], [2.29, 0.844, 21.632], [2.288, 7.338, 23.206], [3.932, 3.795, 18.246], [3.969, 8.833, 16.268], [9.289, 8.817, 21.823], [8.426, 6.127, 15.417], [5.791, 2.097, 23.214], [4.003, 10.18, 20.02], [5.901, 1.036, 19.507], [7.654, 7.481, 19.651], [2.246, 6.312, 19.534], [5.786, 6.096, 21.616], [0.556, 6.598, 15.896], [0.542, 4.679, 22.098], [2.289, 3.562, 21.817], [7.54, 8.485, 23.638], [0.54, 3.241, 23.633], [7.497, 10.158, 19.888], [9.289, 7.34, 23.207], [2.098, 2.238, 17.668], [4.036, 7.39, 19.804], [9.279, 2.433, 17.78], [7.644, 4.986, 19.958], [6.748, 1.834, 17.385], [9.314, 6.342, 19.577], [4.04, 9.931, 22.114], [9.228, -0.108, 17.935], [9.292, 6.092, 21.62], [9.324, 1.159, 19.538], [7.541, 9.933, 22.117], [5.791, 3.567, 21.819], [7.541, 0.799, 23.591], [2.29, 2.094, 23.215], [0.54, 9.931, 22.115], [9.293, 3.563, 21.815], [7.543, 4.679, 22.096], [0.543, 0.798, 23.591], [4.038, 8.483, 23.635], [7.458, 8.951, 18.176], [4.041, 0.797, 23.59], [5.601, 10.18, 18.021], [4.0, 4.93, 20.016], [0.554, 2.227, 19.75], [0.555, 10.242, 19.948], [5.791, 8.821, 21.827], [7.543, 3.242, 23.629], [5.79, 0.848, 21.632], [5.789, 7.339, 23.206], [9.427, 5.23, 17.708], [1.846, 0.752, 16.229], [4.359, 3.357, 16.406], [4.039, 4.678, 22.098], [2.289, 8.817, 21.824], [0.475, 7.447, 19.658], [9.291, 0.844, 21.634], [2.345, 7.655, 17.931], [7.538, 6.044, 23.569], [5.806, 7.71, 18.025], [2.27, 1.086, 19.555], [0.464, 4.947, 19.971], [2.395, 10.294, 18.021], [4.039, 3.24, 23.631], [2.395, 7.747, 15.728], [4.043, 8.827, 18.4], [5.826, 6.302, 19.523], [0.502, 8.971, 18.164], [7.567, 3.703, 18.234], [3.167, 3.531, 14.178], [4.168, 2.152, 19.372], [1.178, 9.386, 16.02], [9.205, 7.69, 17.549], [7.61, 4.74, 14.13], [7.534, 2.882, 10.911], [7.457, 9.746, 16.271], [2.299, 4.92, 18.077], [4.352, 8.232, 12.373], [0.533, 3.676, 18.191], [2.629, 7.667, 13.8], [1.758, 5.444, 13.926], [10.099, 1.895, 12.85], [6.783, 9.433, 10.221], [5.446, 10.241, 15.712], [0.256, 4.048, 14.303], [5.66, 4.673, 14.57], [8.558, 2.856, 14.899]]}, "run_times": ["melt and quench of 2 cells with the learned potential PET-MAD, 64 runs (164 atoms): 2,050 to 5,884 s each on 4 vCPUs (AMD EPYC, Intel Xeon).", "r²SCAN relaxation in VASP, 128 runs (164 atoms): 921 to 14,231 s each on 16 vCPUs (AMD EPYC, Intel Xeon).", "HSE06 single point in VASP, 4 runs (164 atoms): 1,206 to 1,840 s each on 16 vCPUs (AMD EPYC)."]}